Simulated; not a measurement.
{"formula": "Ca3Sc2Si3O12", "space_group": "Ia-3d", "property": "vacancy", "of": {"defect": "O vacancy", "charge": 0}, "method": {"name": "r²SCAN supercell, relaxed in a fixed cell", "program": "dft", "known_error": "In 25 pure metals the vacancy's energy was 0.3 eV from the measured one on average and up to 1.1 eV off, and O's in twelve oxides 0.8 eV and up to 1.9; no alloy or metallic compound was checked, and of magnetic compounds only two oxides, whose O vacancies were 0.3 and 0.9 eV too high."}, "notes": ["It is in a supercell of 80 atoms that repeats every 10.6 Å.", "In the compound the chemical potential of O is at most its element's, and wherever it is lower, the vacancy costs less by as much.", "Only the neutral defect was calculated, though in a crystal with a gap a charged one may cost less.", "The remaining notes are on the crystal's structure and ground state.", "The gap in r²SCAN is typically 20 to 30% too narrow, by our tests."], "values": {"formation_energy_with_its_atom_put_in_its_element_eV": 6.48, "the_same_with_no_atom_moved_eV": 6.71, "element_as": "O₂ molecules", "change_of_net_moment_muB": 0.0}, "structure": {"cell": {"a": 12.242}, "sites": [["Ca", "24c", 0.125, 0, 0.25], ["Sc", "16a", 0, 0, 0], ["Si", "24d", 0.375, 0, 0.25], ["O", "96h", 0.0402, 0.0504, 0.6586]], "relaxed_in": "r²SCAN", "starting_structure": "a measured one from the Crystallography Open Database"}, "ground_state": {"method": "r²SCAN", "program": "dft", "energy_above_hull_meV_per_atom": 0, "magnetic_order": "none"}, "notes_on_the_results": {"notes": ["Relaxing moves the nearest atom, Si, by 0.15 Å inwards.", "The crystal's gap in r²SCAN is 4.77 eV, and the vacancy leaves 2.0 electrons in it, about 2.1 eV above the valence band.", "A learned potential (PET-OMat) gave DFT its first guess, and found no other low minimum by pushing the atoms around this vacancy."]}, "run_times": {"this_property": ["The learned potential PET-OMat, relaxations of a supercell with a vacancy (79 atoms, 1 defect position): 1.9 min on 16 vCPUs (AMD EPYC).", "r²SCAN relaxation in a fixed cell, 2 runs (2×2×2 k-mesh): 29 s (80 atoms, 4 steps) and 31 s (79 atoms, 5 steps) on 16 vCPUs (Intel Xeon).", "r²SCAN single point, 4 runs (79 atoms): from 10 s (2×2×2 k-mesh) to 36 s (2×2×2 k-mesh, spin-polarised) on 16 vCPUs, summing to 95 s.", "r²SCAN single point (80 atoms, 2×2×2 k-mesh): 14 s on 4 vCPUs (AMD EPYC).", "r²SCAN single point (80 atoms, 3×3×3 k-mesh): 56 s on 4 vCPUs (Intel Xeon Platinum 8175M).", "Together these used 77 vCPU-minutes.", "Its runs, timed or not, include those on the perfect crystal, but not any shared ones behind its element's energy."]}}